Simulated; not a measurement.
{"formula": "MgCrP2O7", "space_group": "C2", "property": "magnetic ordering temperature, exchange couplings and magnons", "method": {"name": "r²SCAN+U (U = 1 eV on Cr) fit to collinear orders' energies, with a classical Monte Carlo", "program": "The DFT code and UppASD 6.0.2", "known_error": "On oxides and fluorides with a U it was mostly too low, and came within a quarter of the measured ordering temperature for 7 of 9 in our first test but only 1 of 11 in a second, where it gave 0.1 to 2 times the measured one, and it was far too high for a ferromagnetic iodide."}, "notes": ["These values belong to the calculated collinear order, which may well not be the real one, and another order would have others.", "The couplings are from the energies of collinear orders, with the relaxed crystal held. 10 runs were made, in cells of up to 22 atoms. The k-meshes have 36 to 48 points.", "They are fitted to E = −Σ J e·e over pairs of unit vectors, so a positive J favours parallel spins. There are 5 couplings, out to 7.0 Å, which take in those of longer bonds. They have as many terms as there are energies, so nothing tests the fit.", "The magnons are from linear spin-wave theory without anisotropy.", "The Curie–Weiss temperature is much rougher than an ordering temperature, and can have the wrong sign where couplings compete.", "A coupling's neighbours are the number of such pairs that an atom of its first site has, on average.", "With the same couplings, quantum spins S would have mean-field and Curie–Weiss temperatures (S + 1)/S times as large as these classical ones.", "With a U the couplings and magnons may still be too strong. Classical spins order too low, which can hide that in the temperature.", "The remaining notes are on the crystal's structure and ground state.", "In our tests on oxides, the gap in r²SCAN with a U missed measured ones by 0.5 eV on average, and was about as often too wide as too narrow.", "r²SCAN+U can choose the wrong magnetic order, or give one to a crystal that really has none."], "caution": "The crystal's structure or ground state is in some doubt; see the notes after the results.", "structure": {"cell": {"a": 6.637, "b": 8.337, "c": 4.529, "beta": 105.02}, "sites": [["Mg", "2a", 0, 0, 0], ["Cr", "2a", 0, 0.3773, 0], ["P", "4c", 0.208, 0.677, 0.4098], ["O", "2b", 0, 0.6277, 0.5], ["O", "4c", 0.1268, 0.1865, 0.284], ["O", "4c", 0.1859, 0.8339, 0.2429], ["O", "4c", 0.2372, 0.5343, 0.2115]], "relaxed_in": "r²SCAN+U (U = 1 eV on Cr)", "starting_structure": "a calculated one from the Materials Project"}, "values": {"neel_temperature_K": 4.8, "mean_field_temperature_K": 6.6, "curie_weiss_temperature_K": 2.9, "model_keeps_the_order": true, "magnon_bandwidth_meV": 1.5, "fastest_magnon_speed_km_per_s": 0.31, "slowest_magnon_speed_km_per_s": 0.11, "mean_spins_with_what_they_induce_μB": {"Cr": 4.0}, "chief_couplings": [{"pair": "Cr–Cr", "distance_Å": 4.53, "neighbours": 2, "spins": "opposed", "J_meV": -0.18}, {"pair": "Cr–Cr", "distance_Å": 5.33, "neighbours": 4, "spins": "opposed", "J_meV": -0.02}, {"pair": "Cr–Cr", "distance_Å": 6.41, "neighbours": 4, "spins": "parallel", "J_meV": 0.3}, {"pair": "Cr–Cr", "distance_Å": 6.64, "neighbours": 2, "spins": "parallel", "J_meV": 0.0}, {"pair": "Cr–Cr", "distance_Å": 7.0, "neighbours": 2, "spins": "opposed", "J_meV": -0.02}]}, "ground_state": {"method": "r²SCAN+U", "program": "dft", "energy_above_hull_meV_per_atom": 25, "magnetic_order": "antiferromagnetic", "kind_of_order_is_decided_in_this_method": false}, "notes_on_the_results": {"notes": ["All of one atom's couplings add up to: Cr +1.70 meV. In such a sum each counts as positive where it favours this order. In the model, parallel spins lie 0.47 meV per spin above this order, with the structure held.", "In the model this order is stable against every small turn, so no spiral, canting or other order lies lower.", "The remaining notes are on the crystal's structure and ground state.", "Another structure of this formula, one from the Materials Project in space group P-1, lies 14 meV per atom below the crystal.", "The magnetic order is undecided, since the lowest states are too close to rank with confidence."]}, "run_times": {"this_property": ["r²SCAN+U single point, 6 runs (22 atoms, spin-polarised): from 28 s (36 k-points) to 38 s (45 k-points) on 4 vCPUs (AMD EPYC), summing to 3.3 min.", "r²SCAN+U single point, 4 runs (22 atoms, spin-polarised): from 12 s (40 k-points) to 14 s (48 k-points) on 16 vCPUs (AMD EPYC), summing to 54 s.", "UppASD, classical Heisenberg Monte Carlo temperature scan with the model's ground state and spin waves (2 spins and 14 couplings per cell, supercells of some thousands of spins): 20 s on 16 vCPUs (AMD EPYC).", "Together these used 33 vCPU-minutes."]}}